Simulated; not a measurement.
{"formula": "SrWO4", "space_group": "I4_1/a", "property": "the electronic and static permittivities, Born charges and optical vibrations at Γ", "method": {"name": "the dielectric response, starting from the crystal as relaxed in r²SCAN+rVV10", "program": "our DFT code", "run_in": "r²SCAN+rVV10", "as_run": ["Our DFT code calculated the response to a field by perturbation theory in r²SCAN, and the vibrations at Γ from displacements in r²SCAN+rVV10, for the relaxed crystal."], "by_quantity": ["birefringence: r²SCAN, of the electrons alone, at long wavelengths; in size", "electronic permittivity: r²SCAN", "refractive index: r²SCAN, of the electrons alone, at long wavelengths"], "in_general": "Perturbation theory gives the electronic permittivity and, except in most magnets, the Born charges. Where it can't take the ground state's functional, another stands in. Harmonic vibrations give the ions' part. Against measurements, r²SCAN's electronic permittivity was typically 5% off (HSE06's 2%), at worst 31% high or 66% low, and the top frequency 3%. Across 120 crystals, r²SCAN's static permittivity was typically 4% off below 20, and 21% above. Our DFT code gives the electrons' response and force constants. A repeat uses VASP. Our own scripts take slopes where runs give only forces or Berry phases, impose symmetry and sum rules, find the modes, and apply Gonze and Lee's formulas."}, "notes": ["Our DFT code calculated the response to a field by perturbation theory in r²SCAN, and the vibrations at Γ from displacements in r²SCAN+rVV10, for the relaxed crystal."], "values": {"electronic_permittivity": "3.39 (in r²SCAN)", "static_permittivity": 8.6, "refractive_index": "1.841 (in r²SCAN)", "birefringence": "0.01 (in r²SCAN)", "lowest_optical_vibration_at_Γ_in_cm⁻¹": 74, "highest_vibration_at_Γ_without_the_longitudinal_shift_in_cm⁻¹": 935, "highest_vibration_at_Γ_with_the_longitudinal_shift_in_cm⁻¹": 935}, "structure": {"origin_choice": 2, "cell": {"a": 5.404, "c": 11.838}, "sites": [["Sr", "4a", 0, 0.25, 0.125], ["W", "4b", 0, 0.25, 0.625], ["O", "16f", 0.1438, 0.0151, 0.7083]], "relaxed_in": "r²SCAN+rVV10", "starting_structure": "a calculated one from the Materials Project"}, "notes_on_the_results": {"notes": ["Electronic permittivity ε∞, with the ions held: 3.38 in the plane of a and b and 3.42 along c, with a mean of 3.39. Well below the gap and above the vibrations, the mean gives a refractive index of 1.841, and the birefringence is 0.010, with the higher index for a field along c.", "Born charges in e, as means over directions: Sr +2.83, W +4.32, O −1.79 (principal values −3.15, −1.17 and −1.04).", "Static permittivity, with the ions free and the cell held: 9.21 in the plane of a and b and 7.52 along c, with a mean of 8.65. Of the 5.26 that the ions add to the mean, 1.96 comes from the vibration at 133 cm⁻¹ (kinetic energy 84% O and 16% Sr), 0.87 from that at 159 cm⁻¹ (57% Sr, 24% W and 19% O) and 0.64 from that at 250 cm⁻¹ (90% O). The polar vibrations' mean frequency, weighted by what each adds and taken over inverse squares, is 171 cm⁻¹.", "Optical vibrations at Γ, without the longitudinal shift, run from 74 to 935 cm⁻¹, and number 33. The lowest one's kinetic energy is 79% W and 14% O, and the highest one's 100% O. With the field that a long polar wave brings, the polar vibrations reach 908 cm⁻¹ at most, so the highest frequency is still the 935 of one that isn't polar."]}, "run_times": {"this_calculation": ["Our DFT code, r²SCAN+rVV10 finite-difference Γ-point phonons with their ground state (12 atoms, 75 k-points): 34 s on 16 vCPUs (Intel Xeon).", "Our DFT code, r²SCAN DFPT permittivity and Born charges with their ground state (12 atoms, 75 k-points, 75-point k-mesh for the density and further k-points of its own for the field's response): 16 s on 16 vCPUs (Intel Xeon).", "Together these used 13 vCPU-minutes."]}}